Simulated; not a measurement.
{"formula": "BaMnCoAs2", "space_group": "I-4m2", "property": "Bader charges", "method": {"name": "r²SCAN, with Bader's analysis of the density", "program": "our DFT code", "known_error": "In our tests on over 100 crystals, our DFT code's and VASP's mean charges of an element differed by 0.01 e in the median, and by about 0.3 e at most, in perchlorates, where our DFT code's match a calculation with all the electrons."}, "notes": ["A Bader charge is not an oxidation state: in a salt it's usually smaller, and in an alloy it also counts how the atoms share the space.", "Our own script averages the atoms' charges, and gives any maximum of the density on a bond between two like atoms of a non-metal or metalloid to those atoms.", "Electrons between the atoms, as in an electride, count as an atom's unless the density has a maximum there.", "The remaining notes are on the crystal's structure and ground state.", "r²SCAN puts the magnetic metals Cr, Fe and Co too low in energy beside many of their compounds, so one that has been made can seem unstable, most of all where that element is among its competing phases.", "r²SCAN can give a metal moments that are too large, or that the real one lacks, and can choose the wrong order."], "caution": "The crystal's structure or ground state is in some doubt; see the notes after the results.", "structure": {"cell": {"a": 4.069, "c": 13.275}, "sites": [["Ba", "2a", 0, 0, 0], ["Mn", "2c", 0, 0.5, 0.25], ["Co", "2d", 0, 0.5, 0.75], ["As", "4e", 0, 0, 0.3559]], "relaxed_in": "r²SCAN", "starting_structure": "a calculated one from the Open Quantum Materials Database"}, "values": {"mean_charges_e": {"Ba": 1.36, "Mn": 0.8, "Co": 0.3, "As": -1.22}, "mean_basin_volumes_Å3": {"Ba": 26.8, "Mn": 13.1, "Co": 14.3, "As": 27.8}}, "ground_state": {"method": "r²SCAN", "program": "our DFT code", "energy_above_hull_meV_per_atom": 41, "magnetic_order": "antiferromagnetic"}, "notes_on_the_results": {"notes": ["The remaining notes are on the crystal's structure and ground state.", "In its magnetic order, a distortion strains the crystal by up to 1.0% and shifts atoms by up to 0.08 Å, which is averaged out in the structure that is given."]}, "run_times": {"this_property": ["Our DFT code, r²SCAN single point with Bader charges (20 atoms, 288 k-points, spin-polarised): 2.3 min on 16 vCPUs (AMD EPYC)."]}}